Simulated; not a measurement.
{"formula": "InOF", "space_group": "Pmmn", "property": "band gap", "method": {"name": "HSE06, without phonons or spin–orbit coupling, but for the values that name the coupling", "program": "dft", "known_error": "In our tests on 31 oxides and halides of Zn, Cd, Ga, In, Ge, Sn or Sb, HSE06's gap was nearly always narrower than the measured one, by 0.55 eV on average."}, "notes": ["HSE06's band edges were sought on its k-mesh, at points where the ground state's bands lie at or near their edges, and where its own levels pointed to a narrower gap. So a place that symmetry doesn't fix is usually taken from those bands, and is only rough.", "Coordinates of k are in the reciprocal axes of the conventional cell."], "caution": "The crystal's structure or ground state is in some doubt; see the notes after the results.", "values": {"band_gap_eV": 3.13, "gap_type": "indirect", "valence_top_at": "near k = (0.36, 0.44, 0.47)", "conduction_bottom_at": "Γ", "least_direct_gap_eV": 3.34, "least_direct_gap_at": "Γ", "band_gap_with_spin_orbit_eV": 3.13}, "structure": {"origin_choice": 2, "cell": {"a": 3.394, "b": 4.038, "c": 5.577}, "sites": [["In", "2a", 0.25, 0.25, 0.1849], ["O", "2b", 0.25, 0.75, 0.0751], ["F", "2b", 0.25, 0.75, 0.5799]], "relaxed_in": "r²SCAN+rVV10", "starting_structure": "a guess, made by putting other elements into a known structure and scaling its cell"}, "ground_state": {"method": "r²SCAN+rVV10", "program": "dft", "energy_above_hull_meV_per_atom": 70, "band_gap_eV": 2.09, "magnetic_order": "none"}, "notes_on_the_results": {"notes": ["Spin–orbit coupling doesn't change the gap in r²SCAN on this structure, and so is taken not to change HSE06's.", "The remaining notes are on the crystal's structure and ground state.", "The crystal's relaxation moved far from the starting structure.", "The crystal lies 70 meV per atom above another structure of this formula, one from the Materials Project in space group Fddd."]}, "run_times": {"this_property": ["HSE06 single point with band energies (6 atoms, 120 k-points, bands at 3 k-points): 8 s on 16 vCPUs (AMD EPYC).", "r²SCAN single point, 2 runs (6 atoms): 7 s (120 k-points) and 11 s (480 k-points) on 4 vCPUs (Intel Xeon).", "r²SCAN single point with band energies, 4 runs (6 atoms, 120 k-points): from 5 s (bands at 5 k-points) to 12 s (bands at 149 k-points) on 4 vCPUs (Intel Xeon), summing to 35 s.", "r²SCAN+SOC single point with band energies (6 atoms, 120 k-points, with a search for the band edges over many further k-points): 9 s on 16 vCPUs (Intel Xeon).", "Together these used 8.1 vCPU-minutes.", "Of these, the runs added for a study of the band edges with spin–orbit coupling (methods run: r²SCAN, r²SCAN+SOC) used 5.9 vCPU-minutes.", "A calculation may also rest on runs that weren't added for it."]}}